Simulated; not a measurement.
{"formula": "Cr4RuRh", "space_group": "F-43m", "property": "magnetic moments under pressure", "method": {"name": "r²SCAN, from cells of slightly less and more volume with the shape and atoms relaxed, at 0 K", "program": "dft", "known_error": "In our tests of r²SCAN on three strongly magnetic metals, the net moment's fall with pressure was within 12% of the measured one in two of them, but three times too small in YFe₂, and in 29 crystals whose d ln m/d ln V was 1 or more, another meta-GGA found no magnetic order in half, and typically differed by a factor of two in the rest."}, "notes": ["The remaining notes are on the crystal's structure and ground state.", "r²SCAN puts the magnetic metals Cr, Fe and Co too low in energy beside many of their compounds, so one that has been made can seem unstable, most of all where that element is among its competing phases."], "caution": "The crystal's structure or ground state is in some doubt; see the notes after the results.", "structure": {"cell": {"a": 6.626}, "sites": [["Cr", "16e", 0.6253, 0.6253, 0.6253], ["Ru", "4a", 0, 0, 0], ["Rh", "4c", 0.25, 0.25, 0.25]], "relaxed_in": "r²SCAN", "starting_structure": "a calculated one from the Alexandria database"}, "values": {"log_moment_slope_with_log_volume": null, "hydrostatic_bulk_modulus_GPa": 253}, "ground_state": {"method": "r²SCAN", "program": "dft", "energy_above_hull_meV_per_atom": 224, "magnetic_order": "antiferromagnetic", "kind_of_order_is_decided_in_this_method": false}, "notes_on_the_results": {"notes": ["With 2% less and more volume (steps of 0.02 in ln V), and the shape and atoms relaxed, in the same magnetic order, the pressure changes by +5.48 and −4.64 GPa, which is a bulk modulus of 253 GPa.", "The moments are lost when squeezed, so no slope is given. From the squeezed cell to the stretched one, the integral of the spin density's size is 0.000, 0.190 and 0.347 μB per atom.", "The remaining notes are on the crystal's structure and ground state.", "The magnetic order is undecided, since the lowest states are too close to rank with confidence. DFT often gives a metal weak moments that the real one lacks, so this one's may not be real."]}, "run_times": {"this_property": ["r²SCAN relaxation in a fixed cell, 6 runs (6 atoms, 11×11×11 k-mesh, spin-polarised): from 17 s (1 step) to 36 s (3 steps) on 16 vCPUs (AMD EPYC), summing to 2.8 min."]}}